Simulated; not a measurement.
{"title": "SiH₃CH₃(g) → SiH₂CH₃* + H*, at the two atoms of one dimer (bare Si and bare Si) on otherwise Br-covered Si(001)-2×1", "sort": "dissociative adsorption", "process": "epitaxy on Si from the vapour, or its doping, pretreatment or contamination", "equation": "SiH₃CH₃(g) → SiH₂CH₃* + H*", "surface": "Br-covered Si(001)-2×1: rows of dimers, eight to a cell. Each dangling bond bears Br, except at the reacting site. The site is the two atoms of one dimer (Si and Si), which are bare. What it costs to uncover a site isn't counted. In the equation, * marks a group on the surface.", "molecules": ["methylsilane"], "series": [{"series": "dissociative adsorption, as the cover of the other sites changes (reaction: SiH₃CH₃(g) → SiH₂CH₃* + H*; crystal: Si; face: (001)-2×1; at the two atoms of one dimer (bare Si and bare Si))", "what_changes": "the cover of the other sites", "here": "Br"}, {"series": "dissociative adsorption, as the reaction changes (crystal: Si; face: (001)-2×1; cover of the other sites: Br; at the two atoms of one dimer (bare Si and bare Si))", "what_changes": "the reaction", "here": "SiH₃CH₃(g) → SiH₂CH₃* + H*"}], "method": {"slab": "The slab has 7 atomic layers, and was built at the bulk's r²SCAN+rVV10 lattice constants. Its lowest two layers are held, as is the underside's ending of H. The top's reconstruction and cover were chosen, and weren't tested against others. For this record DFT relaxed all but the 64 held atoms of the slab's 158 (Si₁₁₂H₃₂Br₁₄), in a periodic cell of 15.37 by 15.37 Å at 90° (2.36 nm²) that is 27.5 Å high.", "dft": "Plane-wave PAW DFT in our DFT code, with a cutoff of 510 eV (around which the plane waves fade out), the single k-point (0.25, 0.25), Gaussian smearing of 0.02 eV and a dipole correction. Each gas is one molecule in a box, at the same cutoff. Structures were converged on r²SCAN+rVV10's own forces, to 0.03 eV/Å unless a doubt says otherwise, by our optimiser, in which a learned potential only chooses the next point. Each energy is then a single point with a search for lower electronic states, magnetic ones included. The values in HSE06-D3(BJ), rev-vdW-DF2 and RPBE are such single points on r²SCAN+rVV10's structures, and not those methods' own minima or saddles. RPBE has no dispersion term, so can put a state that dispersion binds, as it does a large adsorbed molecule, far too high.", "search": "Paths were searched with the potential PET-MAD (PET-MAD-S 1.6, learned from r²SCAN without spin), with D3(BJ) added. From 2 choices of reacting atoms it relaxed 111 poses with the bonds half made, tried to climb from 21 of them to saddles, and drove the bonds from 10 other starts, and found 10 paths, repeats included. 3 of the lowest paths were then tried in DFT. The record gives one that runs downhill from the gas if there is one, and otherwise the lowest, preferring those without side reactions. Each saddle has a negative curvature in DFT, and was followed down on both sides. A lower path, or another reaction altogether, may exist. Any barrier between the gas and the path's start wasn't searched for in DFT.", "clusters": "A value “on a cluster” is the slab's in HSE06-D3(BJ), plus the named method's less HSE06-D3(BJ)'s on CH18Si10, which is cut from each structure around the reacting atoms, with H on its 12 cut bonds. A gas is its own cluster. Those runs are our DFT code's, all-electron and scalar-relativistic, with the functionals in x2c-TZVPPall with added diffuse functions, and with no counterpoise correction. CCSD(T) is on restricted Hartree–Fock orbitals, with a frozen core and frozen natural orbitals, in x2c-TZVPPall, and MP2 adds the step to x2c-QZVPPall with diffuse functions, without extrapolating. Whatever the cluster leaves out, such as most of a molecule's binding by dispersion, stays the hybrid's. As a test of the cut, the change from r²SCAN+rVV10 to HSE06-D3(BJ) in the barrier differs by 0.01 eV between cluster and slab, or 2% of that value.", "zero_point_terms": "They are harmonic, from the vibrations of 14 atoms at and around the reacting bonds, with all the others held. Each is for r²SCAN+rVV10's own states, and needn't suit a method whose value is between others.", "warnings": "The optimiser's points go through the program's interface for dynamics, which can warn of a trajectory's energy whenever the search jumps to an unrelated structure. A real change of electronic state at a given structure shows against its single point, and is then listed as a doubt."}, "known_errors": ["This sort of step missed our check against measurements. Against 3 measured activation energies of hydrides' and HCl's sticking on Si(001) and Ge(001), with zero-point terms added and the lowest of our mechanisms for each, r²SCAN+rVV10 was off by 0.33 eV on average (98% of their mean size), and too low in each. On the same structures the error was 0.26 eV (77%) in HSE06-D3(BJ), 0.21 eV (62%) in rev-vdW-DF2, 0.19 eV (57%) in RPBE. An apparent activation energy of sticking is only a rough measure of the saddle's energy from the gas.", "In 94 random steps of this kind, a second search with two to four times the tries found a path more than 0.1 eV lower, or one with no barrier, in 6, where barriers averaged 1.0 eV. Six slower ones hadn't ended, and neither search can find a mechanism that wasn't among its routes.", "On our structures, mostly of non-metals, VASP's single points repeated 133 of r²SCAN+rVV10's barriers to 0.008 eV on average (1% of their mean size), and 159 reaction energies to 0.012 eV (1%). A finer k-mesh moved such values by under 0.01 eV on average (under 1%), and by 0.17 eV at most.", "Energies are electronic ones, extrapolated to no smearing, with no zero-point, thermal or entropy terms and no spin–orbit coupling. They hold for this slab and coverage, and the slab's size wasn't varied for this case."], "reacting_bonds": {"site_and_mechanism": "SiH₂CH₃ goes to a surface Si atom and H to the other", "bonds_to_form": ["Si159–Si11", "H164–Si12"], "bonds_to_break": ["Si159–H164"]}, "outcome": "One saddle was found on the path.", "values": [{"quantity": "barrier", "definition": "The energy of the saddle less that of the path's start.", "eV": {"r²SCAN+rVV10": 0.28, "CCSD(T) on a cluster": 0.39, "HSE06-D3(BJ)": 0.3, "rev-vdW-DF2": 0.32, "RPBE": 0.3, "ωB97M-V on a cluster": 0.41}, "agreement": "The slab's 3 methods with dispersion span 0.04 eV, or 14% of r²SCAN+rVV10's value.", "zero_point_term_to_add_eV": {"r²SCAN+rVV10": -0.04}}, {"quantity": "saddle's energy from the gas", "definition": "The energy of the saddle less that of the reactants apart. It's negative where the saddle lies below the gas's level.", "eV": {"r²SCAN+rVV10": -0.49, "CCSD(T) on a cluster": -0.37, "HSE06-D3(BJ)": -0.62, "rev-vdW-DF2": -0.39, "RPBE": 0.29, "ωB97M-V on a cluster": -0.45}, "agreement": "The slab's 3 methods with dispersion agree on the sign, and span 0.23 eV, or 47% of r²SCAN+rVV10's value. RPBE, without dispersion, has the opposite sign to r²SCAN+rVV10.", "zero_point_term_to_add_eV": {"r²SCAN+rVV10": 0.01}}, {"quantity": "reverse barrier", "definition": "The energy of the saddle less that of the path's end.", "eV": {"r²SCAN+rVV10": 1.97, "CCSD(T) on a cluster": 2.11, "HSE06-D3(BJ)": 1.96, "rev-vdW-DF2": 1.83, "RPBE": 1.8, "ωB97M-V on a cluster": 2.06}, "agreement": "The slab's 3 methods with dispersion span 0.14 eV, or 7% of r²SCAN+rVV10's value.", "zero_point_term_to_add_eV": {"r²SCAN+rVV10": -0.05}}, {"quantity": "adsorption energy", "definition": "The energy of the path's start less that of the reactants apart. It's negative where the gas binds, before it reacts. Only places near the reacting sites were searched.", "eV": {"r²SCAN+rVV10": -0.77, "CCSD(T) on a cluster": -0.75, "HSE06-D3(BJ)": -0.92, "rev-vdW-DF2": -0.71, "RPBE": -0.01, "ωB97M-V on a cluster": -0.85}, "agreement": "The slab's 3 methods with dispersion agree on the sign, and span 0.21 eV, or 27% of r²SCAN+rVV10's value.", "zero_point_term_to_add_eV": {"r²SCAN+rVV10": 0.04}}, {"quantity": "reaction energy", "definition": "The energy of the path's end less that of the reactants apart. It's negative where the step releases energy. The product is the minimum in which this path ends, and may not be the lowest.", "eV": {"r²SCAN+rVV10": -2.46, "CCSD(T) on a cluster": -2.48, "HSE06-D3(BJ)": -2.58, "rev-vdW-DF2": -2.22, "RPBE": -1.51, "ωB97M-V on a cluster": -2.51}, "agreement": "The slab's 3 methods with dispersion agree on the sign, and span 0.36 eV, or 15% of r²SCAN+rVV10's value. RPBE, without dispersion, has the same sign as r²SCAN+rVV10.", "zero_point_term_to_add_eV": {"r²SCAN+rVV10": 0.06}}], "rate_constants": {"about": "log₁₀ of rates in s⁻¹ over one saddle at one site, by harmonic transition-state theory. Each takes its method's energies, and r²SCAN+rVV10's quantum vibrations of the atoms that the zero-point terms cover, with those under 50 cm⁻¹ raised to that. The spread is that of the methods with dispersion. It isn't the whole error, since tunnelling, other paths, anharmonic motion and the other atoms' entropy are left out. None is given where a barrier is too low for the theory, or from a molecule that the method binds by under 3kT. They haven't been checked against measurements, and aren't rates of growth or etching.", "tables": [{"of": "From the gas over the saddle. It's for a free site and an ideal gas at 1 Torr, and holds while adsorbed molecules mostly desorb again. None is given where they would mostly fill the site.", "rates": [{"celsius": 400, "log10_per_second": {"r²SCAN+rVV10": 4.6, "CCSD(T) on a cluster": 3.7, "HSE06-D3(BJ)": null, "rev-vdW-DF2": 3.9, "RPBE": -1.3, "ωB97M-V on a cluster": 4.3}}, {"celsius": 600, "log10_per_second": {"r²SCAN+rVV10": 3.9, "CCSD(T) on a cluster": 3.2, "HSE06-D3(BJ)": 4.7, "rev-vdW-DF2": 3.4, "RPBE": -0.6, "ωB97M-V on a cluster": 3.7}, "spread_in_decades": 1.5}, {"celsius": 800, "log10_per_second": {"r²SCAN+rVV10": 3.6, "CCSD(T) on a cluster": 3.0, "HSE06-D3(BJ)": 4.2, "rev-vdW-DF2": 3.1, "RPBE": -0.1, "ωB97M-V on a cluster": 3.4}, "spread_in_decades": 1.2}, {"celsius": 1000, "log10_per_second": {"r²SCAN+rVV10": 3.3, "CCSD(T) on a cluster": 2.9, "HSE06-D3(BJ)": 3.9, "rev-vdW-DF2": 2.9, "RPBE": 0.2, "ωB97M-V on a cluster": 3.2}, "spread_in_decades": 1.0}]}, {"of": "From the path's start over the saddle. The molecule can desorb instead, so this doesn't rank gases by how readily they react.", "rates": [{"celsius": 400, "log10_per_second": {"r²SCAN+rVV10": 10.6, "CCSD(T) on a cluster": 9.8, "HSE06-D3(BJ)": 10.5, "rev-vdW-DF2": 10.3, "RPBE": null, "ωB97M-V on a cluster": 9.7}, "spread_in_decades": 0.9}, {"celsius": 600, "log10_per_second": {"r²SCAN+rVV10": 11.1, "CCSD(T) on a cluster": 10.5, "HSE06-D3(BJ)": 11.0, "rev-vdW-DF2": 10.8, "RPBE": null, "ωB97M-V on a cluster": 10.4}, "spread_in_decades": 0.7}, {"celsius": 800, "log10_per_second": {"r²SCAN+rVV10": 11.4, "CCSD(T) on a cluster": 10.9, "HSE06-D3(BJ)": 11.3, "rev-vdW-DF2": 11.2, "RPBE": null, "ωB97M-V on a cluster": 10.8}, "spread_in_decades": 0.6}, {"celsius": 1000, "log10_per_second": {"r²SCAN+rVV10": 11.6, "CCSD(T) on a cluster": 11.2, "HSE06-D3(BJ)": 11.5, "rev-vdW-DF2": 11.4, "RPBE": null, "ωB97M-V on a cluster": 11.1}, "spread_in_decades": 0.5}]}, {"of": "Backwards from the path's end over the saddle.", "rates": [{"celsius": 400, "log10_per_second": {"r²SCAN+rVV10": -1.6, "CCSD(T) on a cluster": -2.7, "HSE06-D3(BJ)": -1.5, "rev-vdW-DF2": -0.6, "RPBE": -0.3, "ωB97M-V on a cluster": -2.3}, "spread_in_decades": 2.1}, {"celsius": 600, "log10_per_second": {"r²SCAN+rVV10": 1.8, "CCSD(T) on a cluster": 0.9, "HSE06-D3(BJ)": 1.8, "rev-vdW-DF2": 2.5, "RPBE": 2.7, "ωB97M-V on a cluster": 1.2}, "spread_in_decades": 1.6}, {"celsius": 800, "log10_per_second": {"r²SCAN+rVV10": 3.9, "CCSD(T) on a cluster": 3.2, "HSE06-D3(BJ)": 3.9, "rev-vdW-DF2": 4.5, "RPBE": 4.7, "ωB97M-V on a cluster": 3.4}, "spread_in_decades": 1.3}, {"celsius": 1000, "log10_per_second": {"r²SCAN+rVV10": 5.3, "CCSD(T) on a cluster": 4.7, "HSE06-D3(BJ)": 5.3, "rev-vdW-DF2": 5.8, "RPBE": 6.0, "ωB97M-V on a cluster": 4.9}, "spread_in_decades": 1.1}]}]}, "notes": ["HSE06-D3(BJ)'s values, and those on a cluster that build on them, are less sure, since the program warned of the surface before the step and the saddle (dispersion reference change)."], "states": {"about": "All of these are r²SCAN+rVV10's, unless a key names another method. An atom's number is its place in the cell, and a bonded neighbour is any atom within about 1.3 times the sum of the covalent radii, which at a saddle can be a mere contact. Energies count from the surface before the step, with any arriving gas far away. An imaginary wavenumber is from DFT's curvature along a direction that the optimiser's model gave, so its size is a lower limit. Stiff vibrations are the harmonic ones above 1300 cm⁻¹, of the atoms around the reacting bonds alone. Bader's charges are left out where their basins were doubtful, and on a slab with covalent bonds between like atoms, where their signs can mislead. Löwdin's are on another scale, and are too positive by the electrons that their orbitals miss, as their mean shows. A slab's gap and edges are those of the whole thin slab at its k-points, surface states and underside included, so they aren't the material's own. Those points omit Γ, so they can overstate even the slab's gap, and serve only to compare states. Where a molecule has no bound empty level, its LUMO is a state of its box. The dipole is the whole cell's, and is positive where its positive end is on top.", "in_order": [{"state": "the surface before the step", "is": "a minimum", "bonded_neighbours_Å": {"Si11": "Si12 2.30, Si27 2.38, Si23 2.38", "Si12": "Si11 2.30, Si28 2.33, Si24 2.33"}, "loewdin_charges_e": {"Si11": -0.08, "Si12": 0.25, "mean of all atoms": 0.04}, "gap_eV": {"r²SCAN+rVV10": 1.17, "HSE06-D3(BJ)": 1.57}, "band_edges_from_the_vacuum_eV": {"r²SCAN+rVV10": {"highest_filled": -5.88, "lowest_empty": -4.71}, "HSE06-D3(BJ)": {"highest_filled": -6.12, "lowest_empty": -4.55}}, "dipole_e_Å": -0.86}, {"state": "the arriving gas", "is": "a molecule of SiCH₆", "lengths_Å": {"Si159–H164": 1.48}, "stiff_vibrations_per_cm": [1457, 1458, 2216, 2217, 2221, 3039, 3117, 3118], "bonded_neighbours_Å": {"Si159": "H166 1.48, H165 1.48, H164 1.48, C160 1.87", "H164": "Si159 1.48"}, "loewdin_charges_e": {"Si159": 0.74, "H164": -0.1, "mean of all atoms": 0.04}, "homo_lumo_gap_eV": {"r²SCAN+rVV10": 8.06, "HSE06-D3(BJ)": 8.33}}, {"state": "the path's start", "is": "a minimum", "energy_eV": -0.77, "lengths_Å": {"Si159–Si11": 3.49, "H164–Si12": 1.72, "Si159–H164": 1.6}, "stiff_vibrations_per_cm": [1438, 1445, 1719, 2272, 2295, 3024, 3106, 3131], "bonded_neighbours_Å": {"Si11": "Si27 2.38, Si23 2.38, Si12 2.39", "Si12": "H164 1.72, Si28 2.36, Si24 2.36, Si11 2.39", "Si159": "H166 1.47, H165 1.47, H164 1.60, C160 1.85", "H164": "Si159 1.60, Si12 1.72"}, "loewdin_charges_e": {"Si11": -0.17, "Si12": 0.25, "Si159": 0.86, "H164": -0.09, "mean of all atoms": 0.04}, "gap_eV": {"r²SCAN+rVV10": 1.44, "HSE06-D3(BJ)": 1.85}, "dipole_e_Å": -0.4}, {"state": "the saddle", "is": "a saddle", "energy_eV": -0.49, "lengths_Å": {"Si159–Si11": 2.87, "H164–Si12": 1.56, "Si159–H164": 1.85}, "angles_deg": {"H164–Si159–Si11": 79, "Si159–H164–Si12": 115}, "imaginary_wavenumber_per_cm": 202, "stiff_vibrations_per_cm": [1438, 1446, 1877, 2230, 2268, 3009, 3095, 3126], "bonded_neighbours_Å": {"Si11": "Si27 2.38, Si23 2.38, Si12 2.38, Si159 2.87", "Si12": "H164 1.56, Si28 2.35, Si24 2.35, Si11 2.38, Si159 2.87", "Si159": "H166 1.48, H165 1.48, H164 1.85, C160 1.87, Si11 2.87, Si12 2.87", "H164": "Si12 1.56, Si159 1.85"}, "loewdin_charges_e": {"Si11": -0.16, "Si12": 0.21, "Si159": 0.82, "H164": -0.06, "mean of all atoms": 0.04}, "gap_eV": {"r²SCAN+rVV10": 1.47, "HSE06-D3(BJ)": 1.87}, "dipole_e_Å": -0.53}, {"state": "the path's end", "is": "a minimum", "energy_eV": -2.46, "lengths_Å": {"Si159–Si11": 2.37, "H164–Si12": 1.49, "Si159–H164": 3.94}, "stiff_vibrations_per_cm": [1448, 1452, 2187, 2239, 2246, 3024, 3107, 3109], "bonded_neighbours_Å": {"Si11": "Si27 2.37, Si23 2.37, Si159 2.37, Si12 2.42", "Si12": "H164 1.49, Si28 2.36, Si24 2.36, Si11 2.42", "Si159": "H166 1.48, H165 1.48, C160 1.87, Si11 2.37", "H164": "Si12 1.49"}, "loewdin_charges_e": {"Si11": -0.01, "Si12": 0.17, "Si159": 0.62, "H164": -0.03, "mean of all atoms": 0.04}, "gap_eV": {"r²SCAN+rVV10": 1.85, "HSE06-D3(BJ)": 2.32}, "dipole_e_Å": -0.67}]}, "structures": {"about": "Positions in Å of the reacting groups and the atoms that hold them, with the vacuum along +z. The slab is periodic in its plane, so two bonded atoms may be printed a cell apart. The minima and saddles are r²SCAN+rVV10's.", "the path's start": "Si11 8.17 7.69 15.28; Si12 10.51 7.69 14.77; Si23 7.80 5.86 13.79; Si24 11.41 5.77 13.75; Si27 7.80 9.51 13.79; Si28 11.41 9.61 13.75; Si159 10.65 7.69 17.73; C160 12.12 7.70 18.87; H161 11.75 7.70 19.90; H162 12.73 6.81 18.72; H163 12.73 8.58 18.72; H164 11.33 7.69 16.28; H165 9.85 6.46 17.76; H166 9.85 8.92 17.76", "the saddle": "Si11 8.29 7.69 15.21; Si12 10.64 7.69 14.80; Si23 7.80 5.84 13.80; Si24 11.42 5.75 13.73; Si27 7.80 9.54 13.80; Si28 11.42 9.63 13.73; Si159 9.90 7.69 17.58; C160 11.47 7.69 18.59; H161 11.17 7.68 19.64; H162 12.08 6.80 18.40; H163 12.08 8.58 18.41; H164 11.19 7.69 16.26; H165 9.19 6.42 17.83; H166 9.19 8.96 17.83", "the path's end": "Si11 8.38 7.69 15.09; Si12 10.80 7.69 15.00; Si23 7.79 5.79 13.80; Si24 11.42 5.79 13.75; Si27 7.79 9.58 13.80; Si28 11.42 9.58 13.75; Si159 7.58 7.68 17.32; C160 9.04 7.65 18.48; H161 8.70 7.64 19.52; H162 9.66 6.76 18.32; H163 9.67 8.53 18.34; H164 11.40 7.69 16.37; H165 6.72 6.49 17.49; H166 6.74 8.88 17.52"}, "run_times": ["relaxations with the learned potential PET-MAD and D3(BJ) (158 atoms): 796 s on 8 vCPUs (AMD EPYC).", "search for the step's paths with the learned potential PET-MAD and D3(BJ) (166 atoms): 4,449 s on 16 vCPUs (AMD EPYC).", "r²SCAN+rVV10 relaxation in our DFT code, with the learned potential PET-MAD choosing the steps, 4 runs (158 to 166 atoms): 102 to 193 s each on 16 vCPUs (AMD EPYC).", "r²SCAN+rVV10 single point in our DFT code, with a search for lower electronic states, 7 runs (158 to 166 atoms): 156 to 295 s each on 16 vCPUs (AMD EPYC, Intel Xeon).", "r²SCAN+rVV10 relaxation of a molecule in our DFT code, with the learned potential PET-MAD choosing the steps (8 atoms): 19 s on 8 vCPUs (AMD EPYC).", "r²SCAN+rVV10 single point of a molecule in our DFT code, with a search for lower electronic states (8 atoms): 18 s on 8 vCPUs (AMD EPYC).", "r²SCAN+rVV10 search for saddles and their ends in our DFT code, with the learned potential PET-MAD choosing the steps (166 atoms): 1,424 s on 16 vCPUs (AMD EPYC).", "rev-vdW-DF2 single point of a molecule in our DFT code, with a search for lower electronic states (8 atoms): 14 s on 8 vCPUs (AMD EPYC).", "RPBE single point of a molecule in our DFT code, with a search for lower electronic states (8 atoms): 9 s on 8 vCPUs (AMD EPYC).", "HSE06-D3(BJ) single point of a molecule in our DFT code, with a search for lower electronic states (8 atoms): 14 s on 8 vCPUs (AMD EPYC).", "rev-vdW-DF2 single point in our DFT code, with a search for lower electronic states (158 atoms): 86 s on 16 vCPUs (AMD EPYC).", "RPBE single point in our DFT code, with a search for lower electronic states (158 atoms): 69 s on 16 vCPUs (AMD EPYC).", "HSE06-D3(BJ) single point in our DFT code, with a search for lower electronic states (158 atoms): 24 s on one H200.", "rev-vdW-DF2 single points on 3 structures in our DFT code, with a search for lower electronic states (166 atoms): 419 s on 16 vCPUs (Intel Xeon).", "RPBE single points on 3 structures in our DFT code, with a search for lower electronic states (166 atoms): 326 s on 16 vCPUs (AMD EPYC).", "HSE06-D3(BJ) single points on 3 structures in our DFT code, with a search for lower electronic states (166 atoms): 69 s on one H200.", "r²SCAN+rVV10 force constants by finite differences in our DFT code, 4 runs (158 to 166 atoms): 563 to 1,788 s each on 16 vCPUs (AMD EPYC).", "r²SCAN+rVV10 force constants by finite differences in our DFT code (8 atoms): 98 s on 8 vCPUs (AMD EPYC).", "single points of a molecule or a capped cluster in HSE06-D3(BJ), ωB97M-V, r²SCAN+rVV10, in a triple-zeta basis, in our DFT code, 5 runs (8 to 29 atoms): 5 to 188 s each on 8 vCPUs (AMD EPYC, Intel Xeon).", "CCSD(T) of a molecule or a capped cluster in a triple-zeta basis, with MP2 in a quadruple-zeta one, in our DFT code, 4 runs (21 to 29 atoms): 120 to 339 s each on 32 vCPUs (AMD EPYC, Intel Xeon).", "CCSD(T) of a molecule or a capped cluster in a triple-zeta basis, with MP2 in a quadruple-zeta one, in our DFT code (8 atoms): 9 s on 8 vCPUs (AMD EPYC)."]}